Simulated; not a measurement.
{"formula": "Ca4NiGa", "space_group": "C2/c", "property": "plasma frequency and Fermi velocity", "method": {"name": "r²SCAN", "program": "Our DFT code and BoltzTraP2 26.3.1", "known_error": "In our tests on 28 metals, its plasma frequencies missed the measured ones by 13% in the median and were mostly too high, most of all in the magnets Fe and FeSn, at 1.7 and 2.6 times the measured."}, "notes": ["BoltzTraP2 interpolated the bands from 3568 irreducible k-points. The sums over the Fermi surface are at 300 K, without spin–orbit coupling. The plasma frequency is Drude's, unscreened. All electrons are taken to have one mean free path λ, which isn't calculated. Correlations that make electrons heavier are left out.", "These are the figures of the magnetic order that is given, and can change much with that order."], "caution": "The crystal's structure or ground state is in some doubt; see the notes after the results.", "values": {"plasma_frequency_eV": 2.25, "rms_fermi_velocity_1e5_m_per_s": 3.03, "resistivity_times_mean_free_path_1e-16_ohm_m2": 31.9, "lowest_plasma_frequency_eV": 2.05, "highest_plasma_frequency_eV": 2.39, "resistivity_times_mean_free_path_along_best_axis_1e-16_ohm_m2": 28.0, "resistivity_times_mean_free_path_along_worst_axis_1e-16_ohm_m2": 39.2, "spin_polarisation_of_current_percent": 17}, "structure": {"cell": {"a": 9.23, "b": 13.783, "c": 6.391, "beta": 120.83}, "sites": [["Ca", "8f", 0.1224, 0.1763, 0.0871], ["Ca", "8f", 0.2073, 0.4403, 0.2859], ["Ni", "4e", 0, 0.0034, 0.25], ["Ga", "4e", 0, 0.6352, 0.25]], "relaxed_in": "r²SCAN", "starting_structure": "a calculated one from the Alexandria database"}, "ground_state": {"method": "r²SCAN", "program": "our DFT code", "energy_above_hull_meV_per_atom": 92, "magnetic_order": "ferromagnetic"}, "repeats": [{"of": "a sum over the Fermi surface", "report": ["Fermi surface at 300 K, on the structure that our DFT code relaxed, by BoltzTraP2 on VASP's bands in r²SCAN without spin–orbit coupling.", "The plasma frequency is 2.40 eV at 14° from the normal to the bc plane, 2.29 along b and 2.05 at 14° from c, with a root mean square of 2.25. The root-mean-square velocity is 3.03 × 10⁵ m/s.", "With one mean free path for all electrons, the resistivity times that path is 27.7 × 10⁻¹⁶ Ω m² at 14° from the normal to the bc plane, 30.5 along b and 39.3 at 14° from c, with a harmonic mean of 31.8.", "The mean plasma frequency is 1.72 eV for the majority spin and 1.45 eV for the minority spin, which add in squares. In this sum the two have 0.33 and 0.28 states per eV and atom, with root-mean-square velocities of 3.14 and 2.89 × 10⁵ m/s. With one relaxation time, the current's spin polarisation is 17%, in favour of the majority spin.", "Each run chooses its own uniform k-mesh, which here has 13,500 points, so part of any difference from another run may be the mesh's."], "run_times": {"this_calculation": ["BoltzTraP2, band interpolation and Boltzmann transport, 4 runs (12 atoms, 15 bands): from 3 s (74 irreducible k-points) to 9 s (1,268 irreducible k-points) on 4 vCPUs, summing to 20 s.", "BoltzTraP2, band interpolation and Boltzmann transport (12 atoms, 15 bands, 3,568 irreducible k-points): 37 s on 32 vCPUs (Intel Xeon)."]}}], "notes_on_the_results": {"notes": ["The plasma frequency is 2.39 eV at 14° from the normal to the bc plane, 2.29 along b and 2.05 at 14° from c, with a root mean square of 2.25.", "The resistivity times λ is 28.0 × 10⁻¹⁶ Ω m² at 13° from the normal to the bc plane, 30.5 along b and 39.2 at 13° from c, with a harmonic mean of 31.9.", "The mean plasma frequency is 1.72 eV for the majority spin and 1.45 eV for the minority spin, which add in squares. In these sums the two spins have 0.34 and 0.28 states per eV and atom, with root-mean-square velocities of 3.13 and 2.90 × 10⁵ m/s. With one relaxation time, the current's spin polarisation is 17%, in favour of the majority spin.", "The remaining notes are on the crystal's structure and ground state.", "DFT often gives a metal weak moments that the real one lacks, so this one's may not be real."]}, "run_times": {"this_property": ["Our DFT code, r²SCAN single point with band energies, 14 runs (12 atoms, 288 k-points, spin-polarised): from 72 s (bands at 74 k-points) to 2.0 min (bands at 634 k-points) on 16 vCPUs (AMD EPYC), summing to 22 min.", "BoltzTraP2, band interpolation and Boltzmann transport, 4 runs (12 atoms, 15 bands): from 4 s (74 irreducible k-points) to 11 s (1,268 irreducible k-points) on 4 vCPUs (AMD EPYC), summing to 23 s.", "BoltzTraP2, band interpolation and Boltzmann transport (12 atoms, 15 bands, 3,568 irreducible k-points): 55 s on 32 vCPUs (AMD EPYC).", "Together these used 6.5 vCPU-hours."]}}